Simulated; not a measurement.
{"formula": "La3Ni3Ir", "space_group": "Cmcm", "property": "orbital make-up of the electronic states", "method": {"name": "r²SCAN, with Löwdin's projections of the states", "program": "our DFT code", "known_error": "In our tests on 61 crystals, our DFT code and VASP agreed within 0.05 eV on a centre and 1 point on a share nine times in ten, but another choice of orbitals often changes a share by 10 to 60% of itself, and typically moves a centre by 0.1 eV, or by 0.3 for an early metal's d and 0.7 for a metal's p."}, "notes": ["Our DFT code projects the states on free atoms' orbitals, made orthogonal by Löwdin's method, and our own script averages over energy, so counts and shares are approximate.", "A shell's centre is the mean energy of the middle 80% of its filled states, over all its element's atoms, and its marks are the means around their 10% and 90% points. Its count includes its share of the bonds, so a formally empty shell has one too.", "Energies are from the Fermi level, and states are counted down to −12 eV, or −17 for La 5d. A shell may have gaps between its marks, so its centre is a mean and needn't be a level. Weight in a distant band can pull a mark far out, and the centre too.", "Densities of states are of both spins, and are converged to about 5%, except beside narrow peaks and in dips. Those at the Fermi level are averaged over about 0.1 eV, so beside a steep edge they take in its tail.", "The rest of the states lies in shells that aren't named, such as most elements' outer s, or in no orbital, as between the atoms. Most metals' empty p shells aren't projected on, so their neighbours' counts and shares take in part of that weight.", "The d shell of La is wide enough to take in part of the neighbours' states, so its weight in the filled states and at the Fermi level can be too high.", "The f shell of La is empty in the free atom, so its count is mixed in from other states, and its weight in the filled states and at the Fermi level depends much on the projection.", "These states are calculated without spin–orbit coupling, which would split Ir 5d."], "structure": {"cell": {"a": 4.438, "b": 9.494, "c": 13.727}, "sites": [["La", "4c", 0, 0.0372, 0.25], ["La", "8f", 0, 0.261, 0.5982], ["Ni", "4c", 0, 0.3412, 0.25], ["Ni", "8f", 0, 0.45, 0.0856], ["Ir", "4a", 0, 0, 0]], "relaxed_in": "r²SCAN", "starting_structure": "a calculated one from the Alexandria database"}, "values": {"filled_shells": {"La 5d": {"electrons_per_atom": 2.4, "centre_eV": -2.26, "lower_mark_eV": -4.3, "upper_mark_eV": -0.4}, "La 4f": {"electrons_per_atom": 0.2, "centre_eV": -1.76, "lower_mark_eV": -3.4, "upper_mark_eV": -0.4}, "Ni 3d": {"electrons_per_atom": 8.8, "centre_eV": -1.83, "lower_mark_eV": -3.0, "upper_mark_eV": -0.9}, "Ir 5d": {"electrons_per_atom": 8.0, "centre_eV": -2.69, "lower_mark_eV": -4.0, "upper_mark_eV": -0.9}}, "states_at_the_fermi_level_per_eV_per_atom": 0.7, "mean_states_per_eV_per_atom_in_ranges_from_the_fermi_level": {"−1.5 to 0 eV": 1.32, "−0.3 to 0 eV": 0.73, "0 to 0.3 eV": 0.7, "0 to 1.5 eV": 0.82}, "shares_at_the_fermi_level_percent": {"La 5d": 36, "Ni 3d": 33, "Ir 5d": 13, "La 4f": 3, "the rest": 15}, "states_at_the_fermi_level_per_eV_per_atom_of_its_element": {"La 5d": 0.58, "La 4f": 0.056, "Ni 3d": 0.54, "Ir 5d": 0.63}}, "ground_state": {"method": "r²SCAN", "program": "our DFT code", "energy_above_hull_meV_per_atom": 55, "magnetic_order": "none"}, "notes_on_the_results": {"notes": ["Within 1.5 eV of the Fermi level the density of states, per eV and atom and averaged over about 0.1 eV, is highest (2.24) at −1.30 eV. Within 1.5 eV of the Fermi level it is lowest (0.62) at +0.10 eV."]}, "run_times": {"this_property": ["Our DFT code, r²SCAN single point with density of states (14 atoms, 243 k-points, 1,280-point k-mesh for the density of states): 95 s on 16 vCPUs (Intel Xeon)."]}}